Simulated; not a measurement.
{"formula": "SrZn2GaGe", "space_group": "Imm2", "property": "Bader charges", "method": {"name": "r²SCAN, with Bader's analysis of the density", "program": "our DFT code", "known_error": "In our tests on over 100 crystals, our DFT code's and VASP's mean charges of an element differed by 0.01 e in the median, and by about 0.3 e at most, in perchlorates, where our DFT code's match a calculation with all the electrons."}, "notes": ["Sites are numbered by element in the order of the structure's list, and are given only where an element's atoms differ by 0.05 e or more.", "A Bader charge is not an oxidation state: in a salt it's usually smaller, and in an alloy it also counts how the atoms share the space.", "Our own script averages the atoms' charges, and gives any maximum of the density on a bond between two like atoms of a non-metal or metalloid to those atoms.", "Electrons between the atoms, as in an electride, count as an atom's unless the density has a maximum there."], "structure": {"cell": {"a": 4.236, "b": 4.322, "c": 10.979}, "sites": [["Sr", "2a", 0, 0, 0], ["Zn", "2a", 0, 0, 0.3817], ["Zn", "2b", 0, 0.5, 0.7517], ["Ga", "2b", 0, 0.5, 0.2553], ["Ge", "2a", 0, 0, 0.6124]], "relaxed_in": "r²SCAN", "starting_structure": "a calculated one from the Alexandria database"}, "values": {"mean_charges_e": {"Sr": 1.37, "Zn": -0.17, "Ga": -0.09, "Ge": -0.95}, "charges_of_unlike_sites_e": {"Zn1": -0.28, "Zn2": -0.05}, "mean_basin_volumes_Å3": {"Sr": 18.8, "Zn": 18.3, "Ga": 19.8, "Ge": 25.4}}, "ground_state": {"method": "r²SCAN", "program": "our DFT code", "energy_above_hull_meV_per_atom": 29, "magnetic_order": "none"}, "notes_on_the_results": {"notes": ["The remaining notes are on the crystal's structure and ground state.", "The crystal lies 29 meV per atom above another structure of this formula, one from OQMD in space group I4mm."]}, "run_times": {"this_property": ["Our DFT code, r²SCAN single point with Bader charges (5 atoms, 864 k-points): 35 s on 4 vCPUs (AMD EPYC)."]}}